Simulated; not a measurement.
{"formula": "Y2CoRhZn", "space_group": "Imm2", "property": "Bader charges", "method": {"name": "r²SCAN, with Bader's analysis of the density", "program": "our DFT code", "known_error": "In our tests on over 100 crystals, our DFT code's and VASP's mean charges of an element differed by 0.01 e in the median, and by about 0.3 e at most, in perchlorates, where our DFT code's match a calculation with all the electrons."}, "notes": ["A Bader charge is not an oxidation state: in a salt it's usually smaller, and in an alloy it also counts how the atoms share the space.", "Our own script averages the atoms' charges, and gives any maximum of the density on a bond between two like atoms of a non-metal or metalloid to those atoms.", "Electrons between the atoms, as in an electride, count as an atom's unless the density has a maximum there.", "The remaining notes are on the crystal's structure and ground state.", "r²SCAN puts the magnetic metals Cr, Fe and Co too low in energy beside many of their compounds, so one that has been made can seem unstable, most of all where that element is among its competing phases.", "r²SCAN can give a metal moments that are too large, or that the real one lacks, and can choose the wrong order."], "structure": {"cell": {"a": 4.2, "b": 8.245, "c": 5.555}, "sites": [["Y", "4d", 0, 0.2916, 0], ["Co", "2a", 0, 0, 0.2704], ["Rh", "2a", 0, 0, 0.7093], ["Zn", "2b", 0, 0.5, 0.5074]], "relaxed_in": "r²SCAN", "starting_structure": "a calculated one from the Open Quantum Materials Database"}, "values": {"mean_charges_e": {"Y": 1.55, "Co": -1.0, "Rh": -1.66, "Zn": -0.44}, "mean_basin_volumes_Å3": {"Y": 16.0, "Co": 19.9, "Rh": 25.3, "Zn": 18.8}}, "ground_state": {"method": "r²SCAN", "program": "our DFT code", "energy_above_hull_meV_per_atom": 54, "magnetic_order": "antiferromagnetic"}, "run_times": {"this_property": ["Our DFT code, r²SCAN single point with Bader charges (10 atoms, 432 k-points, spin-polarised): 80 s on 16 vCPUs (AMD EPYC)."]}}